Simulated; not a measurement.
{"formula": "C8H6BrN3O2", "space_group": "P-1", "property": "orbital make-up of the electronic states", "method": {"name": "r²SCAN+rVV10, with Löwdin's projections of the states", "program": "our DFT code", "known_error": "In our tests on 61 crystals, our DFT code and VASP agreed within 0.05 eV on a centre and 1 point on a share nine times in ten, but another choice of orbitals often changes a share by 10 to 60% of itself, and typically moves a centre by 0.1 eV, or by 0.3 for an early metal's d and 0.7 for a metal's p."}, "notes": ["Our DFT code projects the states on free atoms' orbitals, made orthogonal by Löwdin's method, and our own script averages over energy, so counts and shares are approximate.", "A shell's centre is the mean energy of the middle 80% of its filled states, over all its element's atoms, and its marks are the means around their 10% and 90% points. Its count includes its share of the bonds, so a formally empty shell has one too.", "Energies are from the valence-band top, and states are counted down to −12 eV. A shell may have gaps between its marks, so its centre is a mean and needn't be a level. Weight in a distant band can pull a mark far out, and the centre too.", "The shares of the highest filled and the lowest empty state are means over any states that are degenerate with them. Those within 0.3 eV can differ, since a flatter band nearby can outweigh that state.", "The rest of the states lies in shells that aren't named, such as most elements' outer s, or in no orbital, as between the atoms.", "These states are calculated without spin–orbit coupling, which would split Br 4p.", "The remaining notes are on the crystal's structure and ground state.", "In a crystal of molecules, the gap in r²SCAN+rVV10 was typically 35 to 45% narrower than by G₀W₀ in our tests."], "caution": "Some of these results are doubtful; see the notes after them.", "values": {"filled_shells": {"C 2p": {"electrons_per_atom": 2.4, "centre_eV": -5.72, "lower_mark_eV": -9.6, "upper_mark_eV": -1.8}, "H 1s": {"electrons_per_atom": 0.6, "centre_eV": -5.92, "lower_mark_eV": -9.5, "upper_mark_eV": -3.7}, "O 2p": {"electrons_per_atom": 4.6, "centre_eV": -3.66, "lower_mark_eV": -6.9, "upper_mark_eV": -1.2}, "N 2p": {"electrons_per_atom": 3.4, "centre_eV": -5.53, "lower_mark_eV": -10.4, "upper_mark_eV": -1.5}, "Br 4p": {"electrons_per_atom": 5.0, "centre_eV": -2.6, "lower_mark_eV": -5.6, "upper_mark_eV": -1.1}}, "shares_within_0.3_eV_of_the_valence_band_top_percent": {"C 2p": 52, "Br 4p": 20, "N 2p": 16, "O 2p": 11, "the rest": 1}, "shares_within_0.3_eV_of_the_conduction_band_bottom_percent": {"C 2p": 68, "N 2p": 20, "O 2p": 6, "H 1s": 1, "the rest": 5}, "shares_of_the_highest_filled_state_percent": {"C 2p": 52, "Br 4p": 21, "N 2p": 16, "O 2p": 11, "the rest": 1}, "shares_of_the_lowest_empty_state_percent": {"C 2p": 66, "N 2p": 23, "O 2p": 4, "H 1s": 1, "the rest": 6}}, "structure": {"cell": {"a": 4.651, "b": 9.473, "c": 9.655, "alpha": 82.43, "beta": 87.23, "gamma": 91.98}, "sites": [["C", "2i", 0.0151, 0.2541, 0.4889], ["C", "2i", 0.066, 0.5749, 0.7546], ["C", "2i", 0.0981, 0.0258, 0.8372], ["C", "2i", 0.1367, 0.3211, 0.2498], ["C", "2i", 0.165, 0.0842, 0.6884], ["C", "2i", 0.1897, 0.6402, 0.5252], ["C", "2i", 0.1852, 0.2313, 0.3732], ["C", "2i", 0.2299, 0.739, 0.2996], ["H", "2i", 0.1287, 1.0075, 0.145], ["H", "2i", 0.0975, 0.5048, 0.8503], ["H", "2i", 0.1367, 0.1088, 0.9032], ["H", "2i", 0.2359, 0.937, 0.8645], ["H", "2i", 0.3447, 0.1503, 0.3774], ["H", "2i", 0.4941, 0.5704, 0.3747], ["O", "2i", 0.3087, 0.7632, 0.1769], ["O", "2i", 0.3585, 0.0452, 0.6154], ["N", "2i", 0.0081, 0.807, 0.3708], ["N", "2i", 0.2322, 0.5552, 0.6414], ["N", "2i", 0.3339, 0.6392, 0.3984], ["Br", "2i", 0.3545, 0.3031, 0.0826]], "relaxed_in": "r²SCAN+rVV10", "starting_structure": "a measured one from the Crystallography Open Database"}, "ground_state": {"method": "r²SCAN+rVV10", "program": "our DFT code", "energy_above_hull_meV_per_atom": 235, "magnetic_order": "none"}, "notes_on_the_results": {"notes": ["What a shell has below the lowest energy that is counted, as in the 2s bands of N, O and F, is left out, so its count can be short. That limit may run through a band here, so the marks and centres of N 2p may depend on it.", "The remaining notes are on the crystal's structure and ground state.", "Its volume ends 7% smaller than in the measured structure from which it began. The calculation leaves out thermal and zero-point expansion."]}, "run_times": {"this_property": ["Our DFT code, r²SCAN+rVV10 single point with density of states (40 atoms, 54 k-points, 432-point k-mesh for the density of states): 2.3 min on 16 vCPUs (Intel Xeon)."]}}